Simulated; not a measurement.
{"formula": "Hf2Pt2CuZn", "space_group": "Ibam", "property": "orbital make-up of the electronic states", "method": {"name": "r²SCAN, with Löwdin's projections of the states", "program": "our DFT code", "known_error": "In our tests on 61 crystals, our DFT code and VASP agreed within 0.05 eV on a centre and 1 point on a share nine times in ten, but another choice of orbitals often changes a share by 10 to 60% of itself, and typically moves a centre by 0.1 eV, or by 0.3 for an early metal's d and 0.7 for a metal's p."}, "notes": ["Our DFT code projects the states on free atoms' orbitals, made orthogonal by Löwdin's method, and our own script averages over energy, so counts and shares are approximate.", "A shell's centre is the mean energy of the middle 80% of its filled states, over all its element's atoms, and its marks are the means around their 10% and 90% points. Its count includes its share of the bonds, so a formally empty shell has one too.", "In our tests against measurement (in arXiv:1505.05245 and arXiv:2007.11150), r²SCAN put the d states of Zn and Cd 1.6 to 3.2 eV too high.", "Energies are from the Fermi level, and states are counted down to −12 eV, or −17 for Hf 5d and Zn 3d. A shell may have gaps between its marks, so its centre is a mean and needn't be a level. Weight in a distant band can pull a mark far out, and the centre too.", "Densities of states are of both spins, and are converged to about 5%, except beside narrow peaks and in dips. Those at the Fermi level are averaged over about 0.1 eV, so beside a steep edge they take in its tail.", "The rest of the states lies in shells that aren't named, such as most elements' outer s, or in no orbital, as between the atoms. Most metals' empty p shells aren't projected on, so their neighbours' counts and shares take in part of that weight.", "These states are calculated without spin–orbit coupling, which would split Hf 5d and Pt 5d."], "structure": {"cell": {"a": 5.404, "b": 14.193, "c": 5.302}, "sites": [["Hf", "8j", 0.2053, 0.1707, 0], ["Pt", "8j", 0.2126, 0.3624, 0], ["Cu", "4a", 0, 0, 0.25], ["Zn", "4b", 0.5, 0, 0.25]], "relaxed_in": "r²SCAN", "starting_structure": "a calculated one from the Alexandria database"}, "values": {"filled_shells": {"Hf 5d": {"electrons_per_atom": 3.0, "centre_eV": -3.02, "lower_mark_eV": -5.7, "upper_mark_eV": -0.4}, "Pt 5d": {"electrons_per_atom": 8.9, "centre_eV": -4.29, "lower_mark_eV": -5.5, "upper_mark_eV": -2.7}, "Cu 3d": {"electrons_per_atom": 9.7, "centre_eV": -2.82, "lower_mark_eV": -4.2, "upper_mark_eV": -2.1}, "Zn 3d": {"electrons_per_atom": 10.0, "centre_eV": -7.55, "lower_mark_eV": -7.9, "upper_mark_eV": -6.6}}, "states_at_the_fermi_level_per_eV_per_atom": 0.41, "mean_states_per_eV_per_atom_in_ranges_from_the_fermi_level": {"−1.5 to 0 eV": 0.47, "−0.3 to 0 eV": 0.42, "0 to 0.3 eV": 0.43, "0 to 1.5 eV": 0.46}, "shares_at_the_fermi_level_percent": {"Hf 5d": 51, "Pt 5d": 11, "Cu 3d": 4, "the rest": 35}, "states_at_the_fermi_level_per_eV_per_atom_of_its_element": {"Hf 5d": 0.63, "Pt 5d": 0.13, "Cu 3d": 0.094, "Zn 3d": 0.009}}, "ground_state": {"method": "r²SCAN", "program": "our DFT code", "energy_above_hull_meV_per_atom": 55, "magnetic_order": "none"}, "notes_on_the_results": {"notes": ["Within 1.5 eV of the Fermi level the density of states, per eV and atom and averaged over about 0.1 eV, is highest (0.80) at the upper end of that range. Within 1.5 eV of the Fermi level it is lowest (0.21) at +0.55 eV."]}, "run_times": {"this_property": ["Our DFT code, r²SCAN single point with density of states (12 atoms, 7×7×7 k-mesh, 13×13×13 k-mesh for the density of states): 75 s on 16 vCPUs (Intel Xeon)."]}}